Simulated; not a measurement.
{"property": "migration barrier of a dopant or an impurity", "host": "BAs", "host_structure": "zinc-blende", "guest": "Pt", "defect": "interstitial Pt", "charge": 0, "unpaired_electrons": 0, "choice_of_charge": "A rough first look in r²SCAN tried the charges +2, +1 and 0. This one was taken as the lowest of those over part of the gap. It needn't be the stable one at a given Fermi level.", "definition": "The highest point of the lowest path that was found on which the guest can travel without end in at least one direction, counted from the defect's lowest form (a form is a relaxed local minimum), at a fixed charge and spin. As for diffusion in equilibrium, the path needn't pass through that form, though a guest that starts there has to get out of it first. The guest may take a host atom's site while that atom stays beside it (within 3.3 Å for the lowest form, unless the path has a lower one, and about 4.7 Å on the way, or 0.3 Å more in the larger cell). It leaves out the energy to form the defect, and any trapping at others.", "method": "Plane-wave PAW DFT in our DFT code, on the host's r²SCAN lattice, with the supercell fixed and all atoms free. Forms were relaxed from many starts and joined by climbing-image elastic bands, in r²SCAN at 420 eV, in 64 sites with 2×2×2 k-points. The search then went on from its low forms and hops in 216 sites with one mean-value k-point. In all it took 57 relaxations and 57 bands in r²SCAN. r²SCAN's barrier is from single points on the deciding structures, at 520 eV with 2×2×2 k-points. HSE06's adds to each of those the change from r²SCAN to HSE06 in the 64-site cell, where both relaxed the forms and the bands. HSE06 had no search of its own. The barrier has no spin polarisation. Single points at 420 eV, with the searches' k-points, then tested the lowest form and the highest saddle against r²SCAN's triplet and, if that lay under 2.5 eV above, against a start with opposite spins. Warnings about magnetism can come from those. There is no zero-point, thermal, spin–orbit or added dispersion term.", "known_errors": "Against measured barriers of interstitials, r²SCAN missed 13 in covalent semiconductors, mostly silicon, by 0.11 eV on average (at worst 0.75 too low); 5 of H, Li and He in TiO₂, SnO₂ and In₂O₃ by 0.42 eV on average (at worst 1.15 too low); and 10 loosely measured ones, most in nitrides, by 0.43 eV on average (at worst 1.15 too low). HSE06 did about as well. None was of a halogen or in HfO₂, ZrO₂ or Al₂O₃, and a measured barrier can include trapping or be along a harder direction. The search can miss a lower form or path. A second one, with other random starts and twice the effort, moved 3 of 97 barriers by over 0.1 eV. VASP, on the same structures, came within 0.02 eV of 18 r²SCAN barriers of closed-shell defects in hosts with a gap, on average, and 0.11 at worst.", "migration_barrier_eV": {"r2SCAN": 1.08, "HSE06": 1.13}, "r2SCAN_barrier_is_for_travel": "in all three dimensions", "directions": {"about": "These are r²SCAN's as relaxed, and those by extent count from form A. Directions and planes are in the conventional cell, and stand for their equivalents, which together may span more dimensions than one path does. All but the lowest had a lighter search, and so are upper bounds.", "r2SCAN_barriers_by_extent_of_travel_eV": {"in all three dimensions": 1.08}}, "path": {"about": "Structures and energies here are r²SCAN's as relaxed, before the final single points, and energies count from form A. A letter stands for all of a form's copies by symmetry, and a hop may be taken either way. Up to five of the lowest forms are listed, with those on the path. Other atoms than those named may lie well off their sites.", "forms": {"A": {"r2SCAN_energy_eV": 0.0, "is": "Pt between the sites. Nearest to the guest are 3 B at 2.04 to 2.28 Å and 3 As at 2.28 to 2.42 Å."}, "B": {"r2SCAN_energy_eV": 0.49, "is": "Pt 0.5 Å from a site of B, with a displaced B atom 2.2 Å from it. Nearest to the guest are 1 B at 2.24 Å and 4 As at 2.30 to 2.47 Å."}, "C": {"r2SCAN_energy_eV": 0.55, "is": "Pt 0.5 Å from a site of B, with a displaced B atom 2.1 Å from it. Nearest to the guest are 1 B at 2.14 Å and 4 As at 2.31 to 2.45 Å."}}, "hops": [{"hop": 1, "between": ["A", "A"], "largest_moves": "Pt by 2.1 Å", "r2SCAN_energies_along_it_eV": [0.03, 0.04, 0.01, 0.44, 1.08, 0.62, 0.03, 0.03], "is_the_highest": true}, {"hop": 2, "between": ["A", "A"], "largest_moves": "Pt by 0.9 Å", "r2SCAN_energies_along_it_eV": [0.04, 0.12, 0.27, 0.11, 0.03]}, {"hop": 3, "between": ["A", "A"], "largest_moves": "Pt by 0.4 Å and As by 0.3 Å", "r2SCAN_energies_along_it_eV": [0.04, 0.04, 0.03, 0.04, 0.04]}], "a_sequence_of_hops_that_repeats": [1, 2, 3], "at_the_highest_saddle": "Nearest to the guest are 1 B at 1.82 Å and 2 As at 2.26 Å."}, "r2SCAN_as_relaxed_by_sites_in_the_supercell_eV": {"64": 1.14, "216": 1.08, "64, for the larger cell's form and saddle": 1.29}, "structures": {"about": "The cells are the host's r²SCAN ones. The atoms are those within 4.5 Å of the guest, in Å from it, as r²SCAN relaxed them. The saddle needn't lie beside the lowest form.", "space_group": "F-43m (216)", "conventional_cell_ang": [[4.784, 0.0, 0.0], [0.0, 4.784, 0.0], [0.0, 0.0, 4.784]], "supercell_ang": [[0.0, -14.351, 0.0], [-14.351, 0.0, 0.0], [0.0, 0.0, -14.351]], "lowest_form": ["Pt 0.00 0.00 0.00", "B 1.04 0.40 1.71", "B -1.76 0.66 -0.97", "B 0.83 -1.89 -0.96", "As -0.62 2.19 0.12", "As 2.27 -0.68 0.34", "As -0.38 -0.66 -2.30", "B -1.57 -1.80 1.48", "As -0.35 -0.66 2.78", "As -2.85 -0.60 0.29", "As -0.39 -3.04 0.28", "B 0.82 3.11 -0.97", "As 1.99 1.78 -2.09", "B 3.27 0.61 -0.91", "B 0.83 0.60 -3.36", "As 2.03 1.82 2.70", "B -1.66 3.10 1.55", "As -2.83 1.82 -2.18", "B 3.31 -1.91 1.54", "B -1.63 -1.85 -3.36", "As 2.04 -3.01 -2.12", "B -1.57 0.60 3.89", "As -2.77 1.79 2.68", "B -4.00 0.61 1.49", "B 0.83 -1.86 3.94", "B -4.00 -1.81 -0.92"], "highest_saddle": ["Pt 0.00 0.00 0.00", "B 1.82 -0.02 0.02", "As -0.41 1.57 -1.57", "As -0.39 -1.58 1.58", "B -1.42 2.48 -0.03", "B -1.42 0.03 -2.48", "B -1.42 -0.06 2.52", "B -1.42 -2.52 0.06", "As -2.54 1.17 1.21", "As -2.54 -1.21 -1.17", "As 2.48 1.27 1.31", "As 2.48 -1.31 -1.27", "B 1.06 2.35 2.39", "B 1.06 -2.39 -2.35", "B 1.10 2.49 -2.49", "B 1.10 -2.52 2.52", "B -3.74 -0.02 0.02", "As -0.14 3.56 1.19", "As -0.14 -1.19 -3.56", "As -0.14 1.15 3.60", "As -0.14 -3.60 -1.15", "B 3.54 2.44 0.01", "B 3.54 -0.01 -2.44", "B 3.54 -0.03 2.48", "B 3.54 -2.48 0.03", "As 2.27 3.59 -1.19", "As 2.27 1.19 -3.59", "As 2.27 -1.22 3.62", "As 2.27 -3.62 1.22"]}, "warnings_in_any_run_including_those_set_aside": {"cutoff_below_recommended": "The cutoff of 420 eV is below the recommended 500 eV.", "lost_moment": "An atom or the cell lost its initial magnetic moment.", "changed_spin": "The magnetic moment of an atom or the cell changed by 0.1 Bohr magnetons between two SCF runs.", "neb_end_point": "The last end point has a residual force of 0.0586 eV/Å, so the barrier from this end point is underestimated."}, "run_times": ["a first look at one charge, with several r²SCAN relaxations side by side, in our DFT code (65 atoms): 551 s on 16 vCPUs (AMD EPYC).", "a stretch of the search, which is many r²SCAN relaxations and elastic bands, in our DFT code, 3 runs (65 to 217 atoms): 3,497 to 6,219 s each on 16 vCPUs (AMD EPYC).", "r²SCAN single point, in our DFT code, 2 runs (65 atoms): 35 to 36 s each on 16 vCPUs (AMD EPYC).", "r²SCAN single point, at the higher cutoff and on the finer mesh, in our DFT code, 3 runs (217 atoms): 201 to 255 s each on 16 vCPUs (AMD EPYC).", "relaxations in r²SCAN and then in HSE06, in our DFT code (65 atoms): 220 s on 16 vCPUs (AMD EPYC).", "elastic bands in r²SCAN and then in HSE06, with their ends' relaxations, in our DFT code, 2 runs (65 atoms): 825 to 1,223 s each on 16 vCPUs (AMD EPYC).", "HSE06 single point, in our DFT code (65 atoms): 77 s on 16 vCPUs (AMD EPYC).", "r²SCAN single points that test a closed shell against spin-polarised states, in our DFT code (217 atoms): 576 s on 16 vCPUs (AMD EPYC).", "r²SCAN and HSE06 single points that test a closed shell against spin-polarised states, in our DFT code, 2 runs (65 atoms): 598 to 701 s each on 16 vCPUs (AMD EPYC)."]}